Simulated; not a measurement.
{"formula": "Cs2Pu3O6", "space_group": "C2/m", "property": "magnetic ground state among collinear orders", "method": {"name": "r²SCAN", "program": "dft", "known_error": "On compounds of Ce, Yb and the actinides in our tests, it told rightly whether a magnet has a net moment or is an antiferromagnet in 29 of 41, and gave moments to 30 of 43 that have no magnetic order."}, "notes": ["The moments are spins alone, and a site's is that within a sphere whose radius is about 0.4 of its atom's shortest bond.", "A label such as Pu1 counts that element's sites, in the structure's order.", "The values with spin–orbit coupling rest on a further run, with no atom moved and the spins started along c. All the others leave it out. A small change in an actinide's spin doesn't show that the coupling matters little.", "The polarisation is averaged over about 0.1 eV.", "A partly filled 5f shell has several states in r²SCAN, and a calculation can end in one that is up to 0.1 eV per atom above the lowest, with another gap and another ranking of the magnetic orders.", "The moments on plutonium are the spins alone, without the orbital moment, which opposes the spin and is usually as large or larger. The real moments on plutonium, and their order, may be quite different, or they may vanish.", "r²SCAN can give a metal moments that are too large, or that the real one lacks, and can choose the wrong order."], "caution": "Some of these results are doubtful; see the notes after them.", "structure": {"cell": {"a": 6.243, "b": 10.711, "c": 7.247, "beta": 106.18}, "sites": [["Cs", "4g", 0, 0.1675, 0], ["Pu", "2c", 0, 0, 0.5], ["Pu", "4h", 0, 0.3347, 0.5], ["O", "4i", 0.2741, 0, 0.3427], ["O", "8j", 0.2165, 0.1726, 0.6548]], "relaxed_in": "r²SCAN", "starting_structure": "a calculated one from the Alexandria database"}, "values": {"magnetic_order": "ferromagnetic", "kind_of_order_is_decided_in_this_method": false, "net_moment_μB_per_formula_unit": 14.0, "magnetisation_T": 0.7, "site_moments_μB": {"Pu1": 4.23, "Pu2": 4.06, "O1": -0.06, "O2": -0.06}, "spin_polarisation_at_fermi_level_percent": 100, "whole_band_gap_of_the_insulating_spin_eV": 4.39, "with_spin_orbit": {"sizes_of_spin_moments_μB": {"Pu": {"from": 3.9, "to": 4.04}}, "net_spin_moment_μB_per_formula_unit": 13.55}, "without_it_on_the_same_k_points": {"sizes_of_spin_moments_μB": {"Pu": {"from": 4.06, "to": 4.23}}, "net_spin_moment_μB_per_formula_unit": 14.0}, "list_of_orders": [{"order": "parallel spins", "energy_meV_per_magnetic_atom": 0}, {"order": "spins opposed in none of the Pu2–Pu2 pairs at 3.54 Å, none of the Pu1–Pu2 pairs at 3.59 Å and all of the Pu1–Pu1 pairs at 7.25 Å", "energy_meV_per_magnetic_atom": 0.2}, {"order": "spins opposed in all of the Pu2–Pu2 pairs at 3.54 Å, 1/3 of the Pu1–Pu2 pairs at 3.59 Å and all of the Pu1–Pu1 pairs at 7.25 Å", "energy_meV_per_magnetic_atom": 18.7}]}, "ground_state": {"method": "r²SCAN", "program": "dft", "energy_above_hull_meV_per_atom": 35}, "notes_on_the_results": {"notes": ["By their coarse meshes of k-points, the list's energies can be several meV off.", "The magnetic order is undecided, since the lowest states are too close to rank with confidence. One of them has opposed spins and no net moment, and the values are for another.", "This is the lowest state found from 14 collinear starts. The list's distances and energies, per Pu, are from rougher runs with fewer k-points, on the structure relaxed from parallel spins. With the full k-points, and relaxed only where that promised a gain, the best other state lies 0.2 meV per Pu higher. The list leaves out further states, from +18.7 up.", "It is a half-metal, with its gap in the minority spin. r²SCAN puts the filled 5f levels of plutonium too high and the empty ones too low, which can close a gap, and then makes its magnetic order and spin polarisation unreliable. Such salts are usually insulators, so the real crystal may well have a gap.", "Spin–orbit coupling takes the ground state's density of states at the Fermi level from 0.39 to 0.56 per eV per atom. So large a change may come from a sharp peak, and is then unreliable."]}}